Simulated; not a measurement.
{"formula": "Mn2TaAl", "space_group": "Fm-3m", "property": "surface energy and work function", "of": {"face": "(1 1 0)", "termination": "Mn2TaAl, with Mn2TaAl at 2.17 Å beneath it as cut"}, "method": {"name": "r²SCAN on a slab", "program": "dft", "known_error": "In our r²SCAN tests on four faces of Fe and Ni, work functions were 0.25 to 1.0 eV too low, and Fe's mean surface energy matched measurement; other magnets' are untested."}, "notes": ["The slab was started in the crystal's magnetic order, and no other was tried at the face.", "The surface stress is rough: in our test on one face of a metal, it went from 0.8 to 1.9 N/m with the mesh and the thickness.", "The moments are sizes, for each element's outermost atoms, however deep those lie. Each is within a sphere whose radius is about 0.4 of its atom's shortest bond, so a change in that bond at the face changes the value by that alone.", "The cut breaks 15.0 Mn–Al (2.66 Å), 15.0 Mn–Mn (3.07 Å), 15.0 Mn–Ta (2.66 Å) and 15.0 Ta–Al (3.07 Å) bonds per nm², for the two new faces together.", "The slab is bare and stoichiometric. A learned potential (PET-OMat) chose its cut and starting positions, from which r²SCAN relaxed it. A reconstruction may have been missed, and no other thickness was tried.", "The values leave out spin–orbit coupling.", "The remaining notes are on the crystal's structure and ground state.", "The magnetic orders were compared without spin–orbit coupling, which is strong on Ta, and can change which is lowest.", "r²SCAN can give a metal moments that are too large, or that the real one lacks, and can choose the wrong order."], "values": {"surface_energy_J_per_m2": 2.0, "work_function_eV": 4.52, "tensile_surface_stress_averaged_over_directions_N_per_m": 0.8, "outer_atoms_move_out_from_slab_middle_A": {"Mn": 0.0, "Ta": -0.02, "Al": -0.06}, "moment_within_spheres_of_topmost_atoms_μB": {"Mn": 3.48, "Ta": 0.89}, "their_moment_within_spheres_in_the_crystal_μB": {"Mn": 2.95, "Ta": 0.81}}, "structure": {"cell": {"a": 6.145}, "sites": [["Mn", "8c", 0.25, 0.25, 0.25], ["Ta", "4a", 0, 0, 0], ["Al", "4b", 0.5, 0.5, 0.5]], "relaxed_in": "r²SCAN", "starting_structure": "a calculated one from the Materials Project", "slab": {"atoms": 20, "thickness_A": 10.9, "surface_cell": {"a": 4.35, "b": 6.15, "gamma": 90.0}}}, "ground_state": {"method": "r²SCAN", "program": "dft", "energy_above_hull_meV_per_atom": 24, "magnetic_order": "ferrimagnetic"}, "run_times": {"this_property": ["The learned potential PET-OMat, first guess at the structure, which DFT may not use (4 atoms): 9 s on 4 vCPUs (AMD EPYC).", "The learned potential PET-OMat, screening and relaxations of candidate slabs, 3 runs (at most 96 atoms): from 20 s (1 face) to 78 s (8 faces) on 16 vCPUs (AMD EPYC), summing to 2.0 min.", "r²SCAN relaxation in a fixed cell, 4 runs (spin-polarised, cell with vacuum, 5 steps): from 29 s (20 atoms, 54 k-points) to 88 s (24 atoms, 45 k-points) on 16 vCPUs (Intel Xeon), summing to 3.2 min.", "r²SCAN single point, 5 runs (spin-polarised): from 21 s (12 atoms, 169 k-points, cell with vacuum) to 1.9 min (24 atoms, 104 k-points, cell with vacuum) on 16 vCPUs (Intel Xeon), summing to 5.5 min.", "r²SCAN single point, 3 runs (4 atoms, spin-polarised): from 57 s (3,211 k-points) to 1.8 min (3,510 k-points) on 4 vCPUs (Intel Xeon), summing to 3.9 min.", "Together these used 3.2 vCPU-hours.", "These runs were for 4 cuts of its faces together."]}}